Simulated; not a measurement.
{"formula": "FeBO3", "space_group": "R-3c", "property": "electronic permittivity and Born charges", "method": {"name": "HSE06 perturbation theory, with the ions held, on the structure from r²SCAN+U (U = 2.5 eV on Fe), in its magnetic order", "program": "dft", "known_error": "In our tests of HSE06 on 15 magnetic insulators, beside four in which it gave no value or didn't finish, the electronic permittivity was typically 6% from the measured one, and no crystal's mean error was much over 10%, except in two compounds of Eu, whose values were 20 and 51% too high."}, "notes": ["The indices and the reflectance, at normal incidence, hold well below the gap and above the vibrations, and the polarisability is by Clausius and Mossotti's relation. A single permittivity is a mean over directions, and the single index and the reflectance follow from the mean electronic permittivity. The principal indices are listed lowest first, and the birefringence is their spread.", "Tensors have x along a and y in the plane of a and b, and a Born tensor is that of the atom at its site's listed position, with a row for each direction of the field.", "The structure's stability wasn't tested in HSE06.", "The remaining notes are on the crystal's structure and ground state.", "In our tests on oxides, the gap in r²SCAN with a U missed measured ones by 0.5 eV on average, and was about as often too wide as too narrow.", "r²SCAN+U can choose the wrong magnetic order, or give one to a crystal that really has none."], "structure": {"cell": {"a": 4.633, "c": 14.535}, "sites": [["Fe", "6b", 0, 0, 0], ["B", "6a", 0, 0, 0.25], ["O", "18e", 0.2972, 0, 0.25]], "relaxed_in": "r²SCAN+U (U = 2.5 eV on Fe)", "starting_structure": "a measured one from the Crystallography Open Database"}, "values": {"electronic_permittivity": 4.42, "refractive_index": 2.1, "principal_refractive_indices": [2.057, 2.126, 2.126], "birefringence": 0.069, "reflectance_below_the_gap": 0.126, "electronic_polarisability_Å3_per_formula_unit": 5.73, "electronic_permittivity_tensor": [[4.52, 0, 0], [0, 4.52, 0], [0, 0, 4.23]], "born_charges_e": [{"site": "Fe", "mean": 4.0, "tensor": [[3.91, -0.01, 0], [0.01, 3.91, 0], [0, 0, 4.16]]}, {"site": "B", "mean": 2.46, "tensor": [[3.21, 0, 0], [0, 3.21, 0], [0, 0, 0.96]]}, {"site": "O", "mean": -2.15, "tensor": [[-2.8, 0, 0], [0, -1.95, -0.73], [0, -0.67, -1.71]]}]}, "measured": ["The measured refractive index is 2.022, for light of 1,150 nm polarised along c, by spectroscopic ellipsometry, on a single crystal (Markovin et al., JETP Letters, 2007).", "The measured refractive index is 2.101, for light of 1,150 nm polarised in the basal plane, by spectroscopic ellipsometry, on a single crystal (Markovin et al., JETP Letters, 2007).", "An index that is measured with visible or near-infrared light lies above its long-wavelength limit, and the more so the nearer the light is to the gap.", "Measured: refractive index 2.1 (calcite type, single crystal, at 525 nm)."], "ground_state": {"method": "r²SCAN+U", "program": "dft", "energy_above_hull_meV_per_atom": 0, "magnetic_order": "antiferromagnetic"}, "run_times": {"this_property": ["HSE06 single point (10 atoms, 4×4×4 k-mesh, spin-polarised): 26 s on 16 vCPUs (Intel Xeon).", "HSE06 DFPT permittivity and Born charges with their ground state (10 atoms, 4×4×4 k-mesh, 4×4×4 k-mesh for the field's response in a reduced basis, 3×3×3 k-mesh for the exact exchange in that response, spin-polarised): 7.1 min on 16 vCPUs (AMD EPYC).", "Together these used 2.0 vCPU-hours."]}}